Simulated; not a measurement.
{"formula": "PdS2", "space_group": "Pbca", "property": "the gap, split-off energies, and Rashba and valley splittings of an insulator", "method": {"name": "a study of the band edges with spin–orbit coupling, starting from the crystal as relaxed in r²SCAN+rVV10", "program": "dft", "settings": {"functional": "r2SCAN"}, "run_in": "r²SCAN with spin–orbit coupling", "as_run": ["The DFT code calculated the crystal again in r²SCAN with spin–orbit coupling, self-consistently and with no atom moved."], "in_general": "The DFT code finds the band edges self-consistently with spin–orbit coupling, on the ground state's structure. A Rashba or other linear coefficient is half the slope at which the spins' branches part, from where time reversal joins them. In r²SCAN, split-off energies lie typically 5% under the measurements in Carrier and Wei (arXiv:cond-mat/0403409). One giant Rashba splitting matches Sakano's photoemission (arXiv:1205.3005). The gaps are too narrow. The DFT code gives the levels and spins. Our own scripts take their differences and slopes, and take the crystal field out of a split-off energy by Hopfield's model."}, "notes": ["The DFT code calculated the crystal again in r²SCAN with spin–orbit coupling, self-consistently and with no atom moved.", "The crystal has an inversion, which with time reversal keeps every level twofold, so no band's spins are split."], "values": {"band_gap_with_spin–orbit_coupling_in_r²SCAN_in_eV": 0.08, "split-off_energy_of_the_valence_edge_in_r²SCAN_in_eV": null, "spin_splitting_at_the_valence_edge_in_r²SCAN_in_meV": 0, "linear_coefficient_of_the_valence_edge's_spin_splitting_in_r²SCAN_in_eV_Å": 0, "share_of_Rashba's_pattern_in_the_valence_edge's_spins_in_r²SCAN_in_%": 0, "share_of_the_valence_edge's_spins_on_one_axis_in_r²SCAN_in_%": null, "overall_share_of_the_valence_edge's_spins_on_one_axis_in_r²SCAN_in_%": null, "split-off_energy_of_the_conduction_edge_in_r²SCAN_in_eV": null, "spin_splitting_at_the_conduction_edge_in_r²SCAN_in_meV": 0, "linear_coefficient_of_the_conduction_edge's_spin_splitting_in_r²SCAN_in_eV_Å": 0, "share_of_Rashba's_pattern_in_the_conduction_edge's_spins_in_r²SCAN_in_%": 0, "share_of_the_conduction_edge's_spins_on_one_axis_in_r²SCAN_in_%": null, "overall_share_of_the_conduction_edge's_spins_on_one_axis_in_r²SCAN_in_%": null, "valley_splitting_of_the_valence_edge_in_r²SCAN_in_meV": 0}, "structure": {"cell": {"a": 5.479, "b": 5.562, "c": 7.512}, "sites": [["Pd", "4a", 0, 0, 0], ["S", "8c", 0.1049, 0.1104, 0.4175]], "relaxed_in": "r²SCAN+rVV10", "starting_structure": "a measured one from the Crystallography Open Database"}, "notes_on_the_results": {"notes": ["Band gap with the coupling: 0.08 eV, indirect, from Γ to a point near k = (0.41, 0.46, 0), against 0.08 eV without it. Here k is in the reciprocal axes of the conventional cell.", "Without the coupling, neither edge is a threefold level that lies clear of the other bands, so no split-off energy is given."]}, "run_times": {"this_calculation": ["r²SCAN single point, 2 runs (12 atoms): 4 s (36 k-points) and 12 s (200 k-points) on 4 vCPUs (AMD EPYC).", "r²SCAN single point with band energies (12 atoms, 96 k-points, bands at 117 k-points): 8 s on 16 vCPUs (AMD EPYC).", "r²SCAN single point with band energies, 2 runs (12 atoms, 96 k-points, bands at 16 k-points): 8 to 14 s each on 4 vCPUs (AMD EPYC).", "r²SCAN+SOC single point with band energies (12 atoms, 72 k-points, with a search for the band edges over many further k-points): 2.2 min on 16 vCPUs (AMD EPYC).", "Together these used 39 vCPU-minutes."]}}